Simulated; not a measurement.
{"formula": "Cr2NiPd8", "space_group": "C2/m", "property": "altermagnetism and spin splitting", "method": {"name": "r²SCAN", "program": "dft", "known_error": "Its classing of a given order agreed with a second analysis for all 137 antiferromagnets in our tests, so it is as sure as the calculated order and structure."}, "notes": ["In the calculated order, spins are opposed in all of the Cr–Cr pairs at 2.81 Å and in none of the Cr–Ni pairs at 3.81 Å. The real crystal's pattern can be another.", "The remaining notes are on the crystal's structure and ground state.", "r²SCAN puts the magnetic metals Cr, Fe and Co too low in energy beside many of their compounds, so one that has been made can seem unstable, most of all where that element is among its competing phases.", "r²SCAN can give a metal moments that are too large, or that the real one lacks, and can choose the wrong order."], "structure": {"cell": {"a": 13.793, "b": 3.934, "c": 6.115, "beta": 106.22}, "sites": [["Cr", "4i", 0.2745, 0, 0.3599], ["Ni", "2a", 0, 0, 0], ["Pd", "4i", 0.0952, 0, 0.4546], ["Pd", "4i", 0.1791, 0, 0.9168], ["Pd", "4i", 0.3592, 0, 0.8099], ["Pd", "4i", 0.456, 0, 0.2674]], "relaxed_in": "r²SCAN", "starting_structure": "a calculated one from the Alexandria database"}, "values": {"is_altermagnet": false, "largest_spin_moment_within_a_sphere_μB": 3.2}, "ground_state": {"method": "r²SCAN", "program": "dft", "energy_above_hull_meV_per_atom": 37, "magnetic_order": "antiferromagnetic"}, "notes_on_the_results": {"notes": ["It isn't an altermagnet, since a translation takes one spin's atoms to the other's, which makes the two spins' bands the same at every k-point. None of the orders that were searched is one."]}}